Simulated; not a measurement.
{"formula": "MgMnCu4Al2", "space_group": "I4_1/amd", "property": "orbital make-up of the electronic states", "method": {"name": "r²SCAN, with Löwdin's projections of the states", "program": "our DFT code", "known_error": "In our tests on 61 crystals, our DFT code and VASP agreed within 0.05 eV on a centre and 1 point on a share nine times in ten, but another choice of orbitals often changes a share by 10 to 60% of itself, and typically moves a centre by 0.1 eV, or by 0.3 for an early metal's d and 0.7 for a metal's p."}, "notes": ["Our DFT code projects the states on free atoms' orbitals, made orthogonal by Löwdin's method, and our own script averages over energy, so counts and shares are approximate.", "A shell's centre is the mean energy of the middle 80% of its filled states, over all its element's atoms, and its marks are the means around their 10% and 90% points. Its count includes its share of the bonds, so a formally empty shell has one too.", "Energies are from the Fermi level, and states are counted down to −12 eV, or −17 for Al 3p. A shell may have gaps between its marks, so its centre is a mean and needn't be a level. Weight in a distant band can pull a mark far out, and the centre too.", "Densities of states are of both spins, and are converged to about 5%, except beside narrow peaks and in dips. Those at the Fermi level are averaged over about 0.1 eV, so beside a steep edge they take in its tail.", "The rest of the states lies in shells that aren't named, such as most elements' outer s, or in no orbital, as between the atoms. Most metals' empty p shells aren't projected on, so their neighbours' counts and shares take in part of that weight.", "The remaining notes are on the crystal's structure and ground state.", "A non-collinear magnetic order, of which none was calculated, may be lower.", "r²SCAN can give a metal moments that are too large, or that the real one lacks, and can choose the wrong order."], "caution": "The crystal's structure or ground state is in some doubt; see the notes after the results.", "structure": {"origin_choice": 2, "cell": {"a": 5.997, "c": 11.884}, "sites": [["Mg", "4a", 0, 0.75, 0.125], ["Mn", "4b", 0, 0.25, 0.375], ["Cu", "16f", 0.2592, 0, 0], ["Al", "8e", 0, 0.25, 0.1237]], "relaxed_in": "r²SCAN", "starting_structure": "a calculated one from the Open Quantum Materials Database"}, "values": {"filled_shells": {"Mn 3d": {"electrons_per_atom": 5.6, "centre_eV": -3.13, "lower_mark_eV": -5.0, "upper_mark_eV": -1.2}, "Cu 3d": {"electrons_per_atom": 9.8, "centre_eV": -3.73, "lower_mark_eV": -4.7, "upper_mark_eV": -2.7}, "Al 3p": {"electrons_per_atom": 3.1, "centre_eV": -3.57, "lower_mark_eV": -6.9, "upper_mark_eV": -0.7}}, "states_at_the_fermi_level_per_eV_per_atom": 0.26, "mean_states_per_eV_per_atom_in_ranges_from_the_fermi_level": {"−1.5 to 0 eV": 0.34, "−0.3 to 0 eV": 0.29, "0 to 0.3 eV": 0.27, "0 to 1.5 eV": 0.28}, "shares_at_the_fermi_level_percent": {"Al 3p": 34, "Mn 3d": 22, "Cu 3d": 13, "the rest": 30}, "states_at_the_fermi_level_per_eV_per_atom_of_its_element": {"Mn 3d": 0.47, "Cu 3d": 0.07, "Al 3p": 0.36}}, "ground_state": {"method": "r²SCAN", "program": "our DFT code", "energy_above_hull_meV_per_atom": 39, "magnetic_order": "antiferromagnetic"}, "notes_on_the_results": {"notes": ["Within 1.5 eV of the Fermi level the density of states, per eV and atom and averaged over about 0.1 eV, is highest (0.44) at the upper end of that range. Within 1.5 eV of the Fermi level it is lowest (0.21) at +0.80 eV.", "The remaining notes are on the crystal's structure and ground state.", "In its magnetic order, a distortion strains the crystal by up to 0.9% and shifts atoms by up to 0.02 Å, which is averaged out in the structure that is given."]}, "run_times": {"this_property": ["Our DFT code, r²SCAN single point with density of states (32 atoms, 108 k-points, 726-point k-mesh for the density of states, spin-polarised): 6.7 min on 16 vCPUs (Intel Xeon)."]}}